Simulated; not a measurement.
{"material": "amorphous SiO₂/largely crystalline HfO₂ with an oxide layer of Bi, at 10.9×10¹⁴ cations/cm²", "family": "thinner and thicker dipole layers between amorphous silica and largely crystalline hafnia", "design": {"dopant": "Bi", "codopant": null, "share": 50, "cations": 12}, "added_cations_1e14_per_cm2": {"Bi": 10.88}, "method": "Learned potentials made this structure. NEP89 quenched the two films, and PET-MAD relaxed them, and then, with every mass set to 25 u, melted the middle of the stack at 5000 K, held it at 3200 K for 4.5 ps, cooled it to 1400 K in 9 ps and then to 100 K, and relaxed it. r²SCAN at 500 eV (PAW, Γ point, dipole correction) then relaxed it for up to 12 steps, towards 0.12 eV/Å. Atoms tagged 0 stayed where the potentials put them, and those tagged 2 moved as one body. The undoped stacks' and crystalline oxides' values were calculated beforehand in the DFT code, with the same PAW files. A threshold shift is the vacuum step of a blank, which is the same stack with a layer of HfO₂, less this stack's. The blank's layer has as many cations as this one. What HSE06 adds to the blank is taken from a blank with eight. No cell was tested for whether bonds still join the silica to the hafnia.", "check_against_measurements": "At this dose the method failed its check. With La, Al and Y, mean shifts from the blank were 0.37 V off, where predicting no shift gives 0.29, though the three came out in the measured order. From the stack with no layer, which wasn't the check's zero, they were 0.20 V off. The measured values were interpolated or scaled from other doses, and the other elements and quantities are unchecked at this one. No measured shift was compared for Bi.", "limits": "There is no silicon channel, gate metal or fixed charge, and the layer was put at the interface by hand. The potentials have no explicit long-range electrostatics. PET-MAD's energies favour large dipoles more than r²SCAN's do, so it probably exaggerates differences between layers. The slab's free faces can set its gap. The melt's height is fixed by an assumed volume for each oxide, which the added thickness mostly repeats.", "note": "This is one small glass. Its step scatters from glass to glass by 0.6 to 1.2 V, depending on the layer, so only the mean of many is a prediction. A state's shares are as the DFT code divides it among the atoms, and another division would give other shares.", "zero_of_the_shifts": "The blank only adds HfO₂ to HfO₂, which should shift nothing, yet its vacuum step lies 0.41 ± 0.05 V from that of the stack with no layer, for an unknown cause. So the zero of these shifts is unsure by about that much, and those from the blank were mostly more negative than the measured ones.", "threshold_shift_of_all_cells_V": {"mean": -0.987, "standard_error": 0.062, "cells": 127, "mean_from_the_stack_with_no_layer": -0.577}, "r2SCAN": {"vacuum_step_hafnia_less_silica_eV": -0.963, "slab_gap_eV": 3.21, "highest_filled_state_shares": {"O": 0.8, "Si": 0.0, "Hf": 0.04, "Bi": 0.16}, "lowest_empty_state_shares": {"O": 0.45, "Si": 0.01, "Hf": 0.02, "Bi": 0.52}, "threshold_shift_V": -1.029, "largest_force_left_eV_per_angstrom": 0.104, "dopants": {"Bi": {"effective_coordination_number": 3.93, "oxygen_bond_angstrom": 2.193, "share_of_its_oxygens_on_Si": 0.41, "share_of_its_oxygens_on_Hf": 0.51}}, "Si_O_Si_bridges": 38, "oxygens_on_one_Si": 20, "O_O_bonds": 0}, "structure_from_the_learned_potentials": {"cell_angstrom": [10.5, 10.5, 32.0], "elements": "O O Si O Si Si Si O O O O Si O O O O O O O Si O Si O Si O Si Si O O Si O Si O O O O O Si O O Si O Si Si O O Si O O O O Si Si O O O Si O Si O O O O O O O O Si O Si Si O Hf O O Hf O Hf O O Hf O Hf O O O O O Hf Hf O O Hf O O O O Hf O O Hf O O O O O O O Hf Hf O O O O Hf O Hf O Hf Hf O O Hf Hf Hf O O Hf O O Hf O Hf O O O O Hf O Hf O O O O Bi Bi Bi Bi O O O Bi O Bi O Bi O O O Bi O O O O O Bi Bi O O Bi O Bi O O", "tags": "011100011011011010010101011011011011110001000101111110110001100010011101221111111222212112211211212112111122122121222221122211212222211122112121111111111111111111111111111111", "positions_angstrom": [[1.367, 3.552, 9.297], [5.483, 7.23, 12.979], [6.825, 4.963, 9.757], [4.687, 2.873, 15.968], [2.68, 0.043, 7.502], [1.785, 3.06, 7.801], [7.221, 2.867, 6.186], [7.868, 0.109, 16.379], [6.79, 9.09, 11.804], [1.906, 1.447, 7.734], [7.728, 4.114, 15.781], [4.873, 6.68, 11.56], [5.672, 4.278, 8.889], [9.824, 2.007, 16.502], [3.853, 5.546, 12.032], [3.459, 10.0, 8.848], [3.354, 0.765, 13.126], [0.466, 3.497, 6.876], [2.461, 7.602, 8.828], [10.481, 9.17, 11.153], [6.526, 1.433, 5.785], [8.688, 3.725, 11.582], [8.234, 2.994, 7.538], [7.565, 10.125, 10.813], [9.153, 5.465, 6.808], [9.209, 0.614, 17.122], [3.25, 1.044, 19.268], [6.089, 9.77, 7.019], [9.132, 10.098, 11.187], [6.714, 8.267, 13.193], [8.081, 5.749, 9.126], [9.353, 6.668, 12.607], [1.044, 9.541, 12.274], [5.876, 3.805, 6.399], [9.988, 7.594, 11.44], [10.126, 3.045, 11.26], [6.095, 6.056, 10.716], [1.184, 3.568, 10.911], [10.291, 7.312, 8.121], [7.688, 7.738, 7.596], [4.943, 3.433, 7.709], [10.357, 6.352, 13.848], [8.811, 6.591, 7.929], [9.366, 3.856, 6.656], [3.839, 0.305, 6.354], [3.995, 7.941, 10.919], [5.399, 0.698, 6.751], [5.073, 2.583, 12.248], [10.122, 6.536, 20.998], [1.463, 6.782, 22.75], [8.821, 5.262, 12.045], [3.213, 2.447, 16.583], [6.562, 1.925, 12.481], [5.242, 8.067, 8.809], [7.564, 3.701, 10.436], [4.359, 10.33, 19.23], [3.756, 8.474, 9.38], [8.5, 3.417, 5.266], [6.584, 8.789, 8.186], [6.405, 8.947, 14.611], [1.213, 5.012, 11.61], [1.533, 9.385, 7.205], [3.312, 3.668, 7.499], [7.314, 9.8, 9.235], [0.594, 7.433, 16.861], [0.505, 9.265, 9.598], [5.182, 1.82, 7.941], [1.163, 8.998, 16.691], [6.933, 1.064, 11.168], [3.453, 2.308, 12.614], [1.046, 8.33, 8.384], [2.343, 2.531, 11.424], [8.44, 9.6, 25.199], [4.942, 0.536, 26.727], [8.397, 9.255, 22.981], [1.325, 0.08, 21.334], [8.361, 6.72, 22.777], [1.607, 5.481, 17.287], [7.107, 6.653, 20.559], [4.916, 9.316, 23.084], [10.234, 2.701, 22.671], [10.187, 5.468, 24.918], [1.435, 4.349, 25.203], [3.19, 0.212, 24.915], [3.188, 5.459, 24.909], [10.242, 5.066, 16.346], [10.19, 0.217, 24.907], [8.604, 4.177, 19.153], [1.391, 5.413, 21.173], [6.689, 6.935, 26.3], [1.437, 0.534, 26.728], [6.487, 1.336, 21.015], [4.96, 0.114, 21.454], [1.435, 2.976, 26.678], [2.931, 6.895, 20.613], [4.902, 4.086, 22.99], [4.934, 2.978, 26.682], [3.482, 8.32, 19.19], [3.187, 2.934, 24.721], [1.17, 5.102, 19.1], [6.652, 2.665, 22.608], [8.436, 5.788, 26.734], [1.467, 9.312, 23.081], [1.41, 4.096, 23.069], [10.285, 3.994, 21.096], [1.518, 1.538, 22.759], [10.188, 8.191, 24.721], [6.688, 8.189, 24.717], [6.723, 7.912, 22.598], [10.189, 6.938, 26.306], [4.939, 5.786, 26.723], [4.933, 6.832, 22.515], [10.19, 2.941, 24.72], [4.873, 1.546, 22.936], [3.189, 6.933, 26.296], [3.189, 8.185, 24.712], [10.19, 1.684, 26.301], [6.69, 0.216, 24.91], [6.69, 1.682, 26.305], [3.186, 2.789, 22.613], [8.544, 4.084, 23.046], [8.44, 0.534, 26.727], [1.438, 9.599, 25.199], [3.189, 1.682, 26.306], [8.526, 5.219, 21.27], [6.368, 9.125, 20.992], [8.438, 8.23, 26.673], [3.122, 7.944, 22.606], [4.938, 8.227, 26.671], [8.441, 2.976, 26.675], [4.938, 4.345, 25.202], [6.69, 5.464, 24.911], [8.439, 4.351, 25.205], [2.338, 9.104, 17.776], [3.01, 4.133, 21.096], [6.785, 4.069, 21.176], [1.441, 8.228, 26.672], [4.94, 9.599, 25.199], [3.473, 1.531, 20.851], [10.147, 7.897, 22.567], [1.441, 5.787, 26.729], [5.294, 7.827, 18.51], [6.684, 2.937, 24.724], [2.213, 3.73, 16.642], [4.778, 4.439, 14.458], [6.947, 4.59, 17.694], [4.924, 5.265, 21.016], [5.943, 0.29, 15.575], [7.851, 2.948, 12.766], [5.516, 5.729, 16.187], [6.604, 1.113, 13.857], [7.27, 8.106, 19.064], [1.71, 9.09, 15.158], [2.065, 6.48, 12.852], [1.713, 0.584, 19.372], [9.551, 3.493, 15.067], [8.954, 0.991, 18.67], [10.342, 9.934, 16.901], [3.569, 2.166, 18.181], [1.498, 0.416, 14.066], [8.444, 1.583, 22.741], [10.37, 9.244, 21.073], [8.109, 7.438, 13.338], [3.03, 3.363, 13.759], [3.116, 9.342, 21.104], [8.422, 0.181, 21.08], [10.267, 2.852, 19.083], [3.173, 6.647, 17.75], [10.274, 1.472, 20.953], [9.228, 6.905, 15.898], [7.89, 6.511, 17.652], [4.306, 7.366, 16.082], [2.592, 1.132, 15.92], [3.089, 5.96, 14.876]]}, "structure_after_r2SCAN": {"cell_angstrom": [10.5, 10.5, 32.0], "elements": "O O Si O Si Si Si O O O O Si O O O O O O O Si O Si O Si O Si Si O O Si O Si O O O O O Si O O Si O Si Si O O Si O O O O Si Si O O O Si O Si O O O O O O O O Si O Si Si O Hf O O Hf O Hf O O Hf O Hf O O O O O Hf Hf O O Hf O O O O Hf O O Hf O O O O O O O Hf Hf O O O O Hf O Hf O Hf Hf O O Hf Hf Hf O O Hf O O Hf O Hf O O O O Hf O Hf O O O O Bi Bi Bi Bi O O O Bi O Bi O Bi O O O Bi O O O O O Bi Bi O O Bi O Bi O O", "tags": "011100011011011010010101011011011011110001000101111110110001100010011101221111111222212112211211212112111122122121222221122211212222211122112121111111111111111111111111111111", "positions_angstrom": [[1.367, 3.552, 9.297], [5.463, 7.218, 12.956], [6.826, 4.965, 9.754], [4.774, 2.858, 15.868], [2.68, 0.043, 7.502], [1.785, 3.06, 7.801], [7.221, 2.867, 6.186], [7.863, 0.1, 16.278], [6.776, 9.091, 11.79], [1.906, 1.447, 7.734], [7.751, 3.993, 15.755], [4.865, 6.672, 11.535], [5.672, 4.278, 8.889], [9.949, 1.878, 16.267], [3.849, 5.525, 11.969], [3.459, 10.0, 8.848], [3.39, 0.692, 13.055], [0.466, 3.497, 6.876], [2.461, 7.602, 8.828], [10.47, 9.158, 11.145], [6.526, 1.433, 5.785], [8.685, 3.707, 11.558], [8.234, 2.994, 7.538], [7.567, 10.118, 10.807], [9.153, 5.465, 6.808], [9.235, 0.576, 16.972], [3.294, 1.049, 19.146], [6.089, 9.77, 7.019], [9.13, 10.091, 11.184], [6.697, 8.254, 13.17], [8.081, 5.749, 9.126], [9.342, 6.667, 12.557], [1.019, 9.509, 12.28], [5.876, 3.805, 6.399], [9.95, 7.584, 11.374], [10.115, 3.015, 11.237], [6.109, 6.066, 10.706], [1.182, 3.529, 10.913], [10.291, 7.312, 8.121], [7.688, 7.738, 7.596], [4.943, 3.433, 7.709], [10.371, 6.39, 13.783], [8.811, 6.591, 7.929], [9.366, 3.856, 6.656], [3.839, 0.305, 6.354], [3.993, 7.948, 10.913], [5.399, 0.698, 6.751], [5.068, 2.55, 12.165], [10.149, 6.51, 20.868], [1.482, 6.758, 22.633], [8.829, 5.24, 12.029], [3.305, 2.431, 16.487], [6.556, 1.907, 12.43], [5.242, 8.067, 8.809], [7.565, 3.696, 10.411], [4.381, 10.314, 19.098], [3.756, 8.474, 9.38], [8.5, 3.417, 5.266], [6.584, 8.789, 8.186], [6.388, 8.924, 14.591], [1.221, 4.951, 11.649], [1.533, 9.385, 7.205], [3.312, 3.668, 7.499], [7.314, 9.8, 9.235], [0.62, 7.367, 16.781], [0.505, 9.265, 9.598], [5.182, 1.82, 7.941], [1.159, 8.934, 16.627], [6.953, 1.07, 11.115], [3.466, 2.24, 12.556], [1.046, 8.33, 8.384], [2.324, 2.462, 11.397], [8.452, 9.57, 25.062], [4.954, 0.505, 26.59], [8.4, 9.226, 22.836], [1.348, 0.061, 21.194], [8.372, 6.685, 22.64], [1.649, 5.433, 17.176], [7.138, 6.636, 20.402], [4.927, 9.29, 22.943], [10.249, 2.676, 22.539], [10.199, 5.438, 24.781], [1.447, 4.319, 25.066], [3.202, 0.182, 24.778], [3.2, 5.429, 24.772], [10.27, 5.009, 16.243], [10.202, 0.187, 24.77], [8.632, 4.141, 19.019], [1.412, 5.383, 21.062], [6.701, 6.905, 26.163], [1.449, 0.504, 26.591], [6.519, 1.314, 20.887], [4.986, 0.093, 21.322], [1.447, 2.946, 26.54], [2.952, 6.873, 20.496], [4.925, 4.06, 22.85], [4.946, 2.948, 26.544], [3.511, 8.292, 19.075], [3.199, 2.904, 24.584], [1.223, 5.042, 18.978], [6.672, 2.644, 22.479], [8.448, 5.758, 26.597], [1.491, 9.295, 22.939], [1.417, 4.071, 22.925], [10.306, 3.957, 20.951], [1.542, 1.515, 22.612], [10.2, 8.161, 24.584], [6.7, 8.159, 24.58], [6.737, 7.876, 22.464], [10.201, 6.908, 26.169], [4.95, 5.756, 26.586], [4.951, 6.795, 22.379], [10.202, 2.911, 24.583], [4.898, 1.516, 22.818], [3.201, 6.903, 26.159], [3.2, 8.155, 24.575], [10.202, 1.654, 26.164], [6.702, 0.186, 24.773], [6.701, 1.652, 26.168], [3.213, 2.759, 22.485], [8.566, 4.059, 22.898], [8.452, 0.504, 26.59], [1.45, 9.569, 25.062], [3.201, 1.652, 26.168], [8.545, 5.189, 21.12], [6.349, 9.071, 20.829], [8.45, 8.2, 26.536], [3.138, 7.927, 22.477], [4.95, 8.197, 26.534], [8.452, 2.946, 26.538], [4.95, 4.314, 25.065], [6.701, 5.434, 24.774], [8.451, 4.321, 25.068], [2.286, 9.08, 17.751], [3.042, 4.118, 20.978], [6.8, 4.049, 21.041], [1.453, 8.198, 26.535], [4.952, 9.568, 25.062], [3.525, 1.524, 20.726], [10.164, 7.866, 22.435], [1.453, 5.757, 26.592], [5.315, 7.84, 18.31], [6.696, 2.907, 24.587], [2.282, 3.69, 16.523], [4.801, 4.414, 14.346], [6.948, 4.553, 17.62], [4.936, 5.238, 20.871], [5.919, 0.295, 15.524], [7.831, 2.939, 12.736], [5.549, 5.708, 16.047], [6.585, 1.065, 13.781], [7.281, 8.103, 18.918], [1.762, 9.056, 15.118], [2.078, 6.467, 12.836], [1.742, 0.646, 19.243], [9.556, 3.451, 14.956], [8.996, 1.014, 18.503], [10.297, 9.82, 16.794], [3.671, 2.178, 18.084], [1.556, 0.39, 14.056], [8.465, 1.554, 22.621], [10.395, 9.221, 20.946], [8.086, 7.41, 13.294], [3.058, 3.28, 13.718], [3.13, 9.324, 20.964], [8.448, 0.165, 20.938], [10.308, 2.825, 18.946], [3.186, 6.63, 17.64], [10.279, 1.442, 20.818], [9.253, 6.863, 15.83], [7.906, 6.458, 17.56], [4.345, 7.344, 15.981], [2.736, 1.074, 15.851], [3.095, 5.912, 14.794]]}, "run_times": ["melt and quench of 2 cells with the learned potential PET-MAD, 64 runs (174 atoms): 2,103 to 5,799 s each on 4 vCPUs (AMD EPYC, Intel Xeon).", "r²SCAN relaxation, 127 runs (174 atoms): 125 to 728 s each on 16 vCPUs (AMD EPYC, Intel Xeon).", "HSE06 single point, 4 runs (174 atoms): 515 to 901 s each on 16 vCPUs (AMD EPYC)."]}